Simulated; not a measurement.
{"formula": "Mg4In7Bi", "space_group": "C2/m", "property": "relaxed structure and formation energy", "method": {"name": "r²SCAN", "program": "dft", "known_error": "On alloys and other crystals with few anions or none in our tests, it missed measured formation enthalpies by 0.05 eV per atom and volumes by 1.5% on average. Its competing phases and elements may have used any of our builds. Put on one zero, their energies agreed within 0.13 meV per atom in nine of ten, but about one magnetic run in fifty ended in another state."}, "notes": ["A learned potential took the relaxation's first steps, and DFT finished it. No distortion of lower symmetry was looked for, except any that an order of spins or orbitals brings, so the crystal may be unstable against one.", "The hull is built from a list of measured and predicted phases of these elements, in the same method. Most of those were relaxed by a learned potential and then loosely by DFT, which in a few left the potential's cell as it was.", "Without spin–orbit coupling, which lowers free atoms of Tl, Pb, Bi and Po, the cohesive energy is too high.", "The states at the Fermi level are averaged over about 0.1 eV.", "A label such as Mg1 counts that element's sites, in the structure's order.", "The formation energy is relative to hcp Mg, tetragonal In and rhombohedral Bi.", "Our list of phases has no other structure of this formula, so none was compared."], "values": {"formation_energy_eV_per_atom": -0.057, "energy_above_hull_meV_per_atom": 82, "cohesive_energy_eV_per_atom": 2.22, "band_gap_eV": 0.0, "states_at_fermi_level_per_eV_per_atom": 0.37, "unenhanced_sommerfeld_coefficient_mJ_per_K2_per_mol_of_atoms": 0.87, "density_g_per_cm3": 6.17, "volume_Å3_per_atom": 24.91, "magnetic_order": "none", "formation_energy_with_spin_orbit_eV_per_atom": -0.056, "band_gap_with_spin_orbit_eV": 0.0, "states_at_fermi_level_with_spin_orbit_per_eV_per_atom": 0.37, "dimensions_of_bonding": 3, "is_polar": false, "nearest_neighbours_Å": {"Mg–In": 3.07, "In–In": 3.11, "In–Bi": 3.15}, "neighbours": {"Mg1": "9 In at 3.13 to 3.39 Å and 3 Mg (2 at 3.24 and 1 at 3.34 Å) [cuboctahedron]", "Mg2": "8 In at 3.07 to 3.43 Å, 2 Bi at 3.22 Å and 1 Mg at 3.34 Å", "In1": "6 In (4 at 3.18 and 2 at 3.22 Å) and 6 Mg (4 at 3.20 and 2 at 3.39 Å) [cuboctahedron]", "In2": "6 In at 3.11 to 3.32 Å and 5 Mg (2 at 3.13, 1 at 3.17 and 2 at 3.37 Å)", "In3": "6 Mg (4 at 3.15, 1 at 3.16 and 1 at 3.39 Å) and 6 In at 3.18 to 3.60 Å [cuboctahedron]", "In4": "3 Mg (1 at 3.07 and 2 at 3.43 Å), 5 In (2 at 3.11, 2 at 3.37 and 1 at 3.60 Å) and 3 Bi (1 at 3.15 and 2 at 3.49 Å)", "Bi": "6 In (2 at 3.15 and 4 at 3.49 Å) and 4 Mg at 3.22 Å"}, "lowest_mixture_of_other_formulas": [{"formula": "Mg2In5", "space_group": "P4/mbm", "share_of_atoms": 0.729, "formation_energy_eV_per_atom": -0.096, "structure_is_by_analogy": true}, {"formula": "Mg3Bi2", "space_group": "Ia-3", "share_of_atoms": 0.208, "formation_energy_eV_per_atom": -0.324, "structure_is_from": "the Materials Project"}, {"formula": "In", "space_group": "Cmce", "share_of_atoms": 0.062, "formation_energy_eV_per_atom": -0.019, "lies_below_the_elements_reference": true, "structure_is_by_analogy": true}], "energy_above_that_mixture_meV_per_atom": 82}, "structure": {"cell": {"a": 10.61, "b": 4.388, "c": 14.115, "beta": 114.51}, "sites": [["Mg", "4i", 0.3487, 0, 0.0813], ["Mg", "4i", 0.3565, 0, 0.3207], ["In", "2a", 0, 0, 0], ["In", "4i", 0.0288, 0, 0.2366], ["In", "4i", 0.3042, 0, 0.8454], ["In", "4i", 0.3267, 0, 0.5979], ["Bi", "2c", 0, 0, 0.5]], "relaxed_in": "r²SCAN", "before_relaxation": {"source": "a calculated one from the Alexandria database", "space_group": "C2/m", "cell": {"a": 10.72, "b": 4.361, "c": 14.033, "beta": 111.22}, "sites": [["Mg", "4i", 0.3405, 0, 0.0811], ["Mg", "4i", 0.3421, 0, 0.3238], ["In", "2a", 0, 0, 0], ["In", "4i", 0.0117, 0, 0.2405], ["In", "4i", 0.3166, 0, 0.842], ["In", "4i", 0.3292, 0, 0.5916], ["Bi", "2c", 0, 0, 0.5]]}}, "notes_on_the_results": {"notes": ["The values with spin–orbit coupling rest on a further run, with no atom moved. All the others leave it out. The coupling's change in the states at the Fermi level is only rough, above all near a band's edge, since its tetrahedra aren't corrected for the bands' curvature.", "No moments survive from a start with parallel spins."]}, "run_times": {"relaxation_and_ground_state": ["The learned potential PET-MAD, first guess at the structure, which DFT may not use (12 atoms): 12 s on 4 vCPUs (AMD EPYC).", "r²SCAN single point, 2 runs (12 atoms): 21 s (36 k-points, spin-polarised) and 25 s (120 k-points, light settings) on 4 vCPUs (Intel Xeon).", "r²SCAN single point, 2 runs (12 atoms): 9 s (288 k-points) and 13 s (120 k-points, spin-polarised, light settings) on 16 vCPUs.", "r²SCAN relaxation, 2 runs (12 atoms): 26 s (144 k-points, 13 steps) and 48 s (288 k-points, 6 steps) on 16 vCPUs (Intel Xeon).", "r²SCAN single point with band energies (12 atoms, 144 k-points, bands at 236 k-points): 25 s on 16 vCPUs (Intel Xeon).", "r²SCAN single point with density of states (12 atoms, 100 k-points, 800-point k-mesh for the density of states): 29 s on 16 vCPUs (Intel Xeon).", "r²SCAN+SOC single point with density of states (12 atoms, 100 k-points, 800-point k-mesh for the density of states): 62 s on 16 vCPUs (AMD EPYC).", "Together these used 60 vCPU-minutes."]}}